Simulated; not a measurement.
{"formula": "Mg4Rh", "space_group": "I4/m", "property": "optical response and colour of a metal", "method": {"name": "r²SCAN", "program": "dft", "known_error": "In our tests on 21 metals, its reflectance near 633 nm missed the measured one by 4 percentage points in the median, but by 19 to 28 in copper, TiN and AuAl₂, and in an earlier test by 38 in VN."}, "notes": ["The spectrum is that of independent particles, without local fields or spin–orbit coupling. The free electrons' damping isn't calculated, but taken as 0.1 eV. The transitions between bands are smeared by 0.1 eV, and their lifetimes, which would smooth peaks and dips, are left out.", "A reflectance is a flat surface's at normal incidence, and the colour is that of its mirror reflection in daylight. They and ε are means over polarisations. The film is free-standing and has that mean ε, and the sunlight is AM1.5G. The sphere is far smaller than the wavelength, and a value for a range is a mean over photon energy. The dip is the lowest clear local minimum from 390 to 750 nm, and its place is only rough.", "The lowest plasmon is taken as the first energy at which ε₁ rises through zero with an ε₂ under 2, or under 5 if that zero is sharp. The strongest peak of energy loss can lie far higher. Over 8 eV ε₁ often grazes zero, so the plasmon can be many eV wide, and another zero could have counted. Its energy hasn't been tested against measurement."], "values": {"unscreened_plasma_energy_of_free_electrons_eV": 4.85, "least_unscreened_plasma_energy_over_polarisations_eV": 4.01, "polarisation_of_plasmon_and_onset": "across c", "lowest_plasmon_eV": 11.23, "interband_onset_eV": null, "reflectance_percent": {"450 nm": 67, "550 nm": 57, "633 nm": 56, "650 nm": 56}, "permittivity_at_633_nm": {"ε1": -1.6, "ε2": 15}, "dip_in_reflectance": {"wavelength_nm": 670, "reflectance_percent": 55}, "interband_ε2": {"0.5 eV": 59, "0.75 eV": 42, "1 eV": 37, "1.25 eV": 25, "1.5 eV": 21, "2 eV": 15, "3 eV": 13, "5 eV": 3.2}, "plasmonic_quality_−ε1/ε2_at_633_nm": 0.11, "colour_CIELAB": {"L*": 81, "a*": 0, "b*": -8, "C*": 8}, "sunlight_absorbed_by_an_opaque_piece_percent": 36, "daylight_through_a_10_nm_film_percent": 23, "width_of_hyperbolic_range_eV": 0.0, "absorption_of_a_small_sphere_in_water_um2_per_um3": {"400 to 700 nm": 12, "700 to 1350 nm": 5.7}, "mean_interband_ε2_from_800_to_2500_nm": 35}, "structure": {"cell": {"a": 7.704, "c": 3.191}, "sites": [["Mg", "8h", 0.2319, 0.4215, 0], ["Rh", "2a", 0, 0, 0]], "relaxed_in": "r²SCAN", "starting_structure": "a calculated one from the Alexandria database"}, "ground_state": {"method": "r²SCAN", "program": "dft", "energy_above_hull_meV_per_atom": 9, "magnetic_order": "none"}, "notes_on_the_results": {"notes": ["The free electrons' plasma energy is 4.85 eV (5.2 across c and 4.0 along c). The plasmon is given for light polarised across c, where the crystal conducts best. With the transitions between bands, the lowest plasmon lies at 11.23 eV, where that polarisation's ε₁ rises through zero and ε₂, with the free electrons' part, is 0.69.", "Up to 8 eV, the mean ε₂ of the transitions between bands has a local peak of 23 at 2.5 eV. For light polarised across c, the ε₂ of the transitions between bands is already over 1 at 0.3 eV, the lowest energy that is looked at, so no onset is given. A clear window, in which it stays under 1 just above the plasmon, is looked for only where the plasmon lies under 5 eV.", "At 633 nm, by axis, ε is −9.1 + 18i across c and 13 + 11i along c. Depending on the polarisation, it reflects 64% across c and 40% along c, a contrast of 24 points.", "The absorption of a small sphere of it in water has no strong, clear peak between 0.5 and 5 eV, but rises to 166 μm² per μm³ by 5 eV. The sphere's plasmon needs ε₁ near −3.5 and a small ε₂.", "From 1.28 eV to 2.57 eV, ε₁ is negative for one polarisation and positive for another. But to count as hyperbolic it has to be larger in size than ε₂ in both, and no such range is 0.05 eV wide. Within that stretch it comes nearest at 1.76 eV, where ε is −12 + 20i across c and 5.1 + 8.6i along c."]}, "run_times": {"this_property": ["r²SCAN single point with independent-particle optics (5 atoms, 648 k-points, 34 empty bands, k·p interpolation between the k-points): 3.8 min on 4 vCPUs (AMD EPYC)."]}}